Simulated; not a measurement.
{"material": "SrZr₀.₂₅Sn₀.₇₅O₃/BaTiO₃ on BaTiO₃(001)", "family": "junctions of perovskite oxides", "design": {"substrate": "BaTiO3", "face": "001", "first": "SrZr0.25Sn0.75O3", "second": "BaTiO3"}, "junction": "SrZr₀.₂₅Sn₀.₇₅O₃/BaTiO₃ on BaTiO₃(001)", "structure": "perovskite", "substrate": "BaTiO₃", "face": "(001)", "method": {"program": "dft", "version": "0.2.0 for most permittivities and relaxations of superlattices", "settings": "PAW at 520 eV. Each layer is relaxed in r²SCAN as a strained bulk crystal. Its band edges are those of a dielectric-dependent hybrid, which is PBE0 with its share of exact exchange set once to the inverse of the layer's electronic permittivity in r²SCAN. r²SCAN adds the shifts from a finer k-mesh and from spin–orbit coupling. The potentials at the atoms of an r²SCAN superlattice line up the two layers, whose middles are held while the interfaces relax, and the barriers are the mean of its two interfaces'."}, "check_against_measurements": {"summary": "The barrier for holes was compared with five measured junctions (Schafranek et al., 2011; Treske et al., 2015; Baniecki et al., 2017; Kim et al., 2019; Hoffmann et al., 2026), which are too few for a verdict. Two of the five are photoemission values that their authors think 0.3 and 0.4 eV too small, and two more junctions were left out since laboratories disagree. Its mean error was 0.58 eV in a value, more than the measured values' mean size of 0.34 eV, and 0.43 eV in a change between two junctions, which beats predicting no change (0.73 eV) only through one of the five. Two barriers calculated as 1.1 eV were measured as 0.16 and 0.30 eV, and one calculated as −0.54 eV as 0.15 eV. HSE06, which hadn't been chosen beforehand, did better on the same five, with 0.37 eV in a value and 0.16 eV in a change. The barrier for electrons did worse than predicting no change, with a mean error of 1.2 eV on six junctions, whose values were derived from valence offsets and gaps, or from tunnelling fits that their authors call underestimates (Kim et al., 2017 and 2019; Cho et al., 2021). Alloys and the gaps are unchecked.", "properties": {"barrier for holes": {"bar": "missed, with too few cases, an error in a change of 0.43 eV, against a bar of 0.35 and 0.73 for predicting no change, and an error in a value of 0.58 eV, against a bar of 0.17", "least_change_taken_as_resolved": "0.75 eV"}}, "failed": {"barrier for electrons": "an error in a change of 0.83 eV, against a bar of 0.13 and 0.27 for predicting no change"}}, "warnings": "An alloy is one small ordered cell, the interfaces are undoped, and the atoms don't vibrate. Whether a layer could be grown, or would relax its strain, separate or take another structure, is untested. Each bulk layer keeps a centre of inversion, so a ferroelectric is calculated unpolarised. The superlattice's free planes can polarise. In five junctions with a titanate, barring their moves in the plane changed the r²SCAN line-up by up to 0.05 eV. Relaxed in the DFT code's r²SCAN, eleven alloys' lattice constants lay from 0.1% below to 0.8% above the interpolated ones, so an alloy's strains can be out by that much. Two B cations in equal amounts are in rock-salt order, whose gap may be far from a random alloy's. The layers share an AO plane at one interface and a BO₂ plane at the other, and the barriers are the mean of the two. Those planes leave no charge even where the cations' valences differ, so any electron gas is left out.", "definitions": "The barrier for electrons is the second layer's conduction edge less the first's, and that for holes is the first's valence edge less the second's. Of the four methods, the last is the result, and the only one that the check against measurements speaks of. The substrate only sets the lattice in the plane. Strain is positive under tension, against a lattice that in an alloy is interpolated linearly between calculated ones.", "barriers_from_the_first_layer_into_the_second_eV": {"r²SCAN": {"electrons": -1.28, "holes": -0.387}, "HSE06": {"electrons": -1.115, "holes": -0.47}, "dielectric-dependent hybrid": {"electrons": -1.383, "holes": -0.984}, "that hybrid with spin–orbit coupling": {"electrons": -1.397, "holes": -0.991}}, "calculated_alignment": "straddling (type I)", "layers": [{"material": "SrZr₀.₂₅Sn₀.₇₅O₃", "is_an_ordered_model_of_an_alloy": true, "strains_along_the_cell_vectors_in_the_plane_percent": [-1.67, -1.67], "principal_strains_in_the_plane_percent": [-1.67, -1.67], "strain_along_the_growth_percent": 1.35, "mean_bonds_A": {"Zr–O": 2.074, "Sn–O": 2.05}, "mean_B_O_B_angles_degrees": {"in the plane": 156.2, "across the plane": 161.2}, "electronic_permittivity_r2scan": 3.96, "share_of_exact_exchange": 0.252, "orbitals_of_the_edges_r2scan": {"valence": {"O 2p": 0.992}, "conduction": {"O 2s": 0.237, "O 2p": 0.196, "Zr 5s": 0.027, "Zr 4d": 0.008, "Sn 5s": 0.405, "Sr 4s": 0.009, "Sr 5s": 0.115}}, "gap_eV": {"r²SCAN": 3.84, "HSE06": 4.807, "dielectric-dependent hybrid": 5.57, "that hybrid with spin–orbit coupling": 5.575}, "structure_before_relaxing_A": {"symbols": ["O", "O", "O", "O", "O", "O", "O", "O", "O", "O", "O", "O", "Zr", "Sn", "Sn", "Sn", "Sr", "Sr", "Sr", "Sr"], "cell": [[5.649, 0.0, 0.0], [0.0, 5.649, 0.0], [0.0, 0.0, 8.207567]], "positions": [[1.271025, 1.553475, -0.205181], [4.095525, 1.271025, 0.205181], [1.553475, 4.377975, -0.205181], [4.377975, 4.095525, 0.205181], [0.282462, 0.0, 2.051892], [2.542038, 2.8245, 2.051892], [1.271025, 1.553475, 4.308964], [4.095525, 1.271025, 3.898603], [1.553475, 4.377975, 4.308964], [4.377975, 4.095525, 3.898603], [-0.282462, 0.0, 6.155675], [3.106962, 2.8245, 6.155675], [0.0, 0.0, 0.0], [2.8245, 2.8245, 0.0], [0.0, 0.0, 4.103784], [2.8245, 2.8245, 4.103784], [2.8245, 0.0, 2.051892], [0.0, 2.8245, 2.051892], [2.8245, 0.0, 6.155675], [0.0, 2.8245, 6.155675]]}, "structure_after_relaxing_A": {"symbols": ["O", "O", "O", "O", "O", "O", "O", "O", "O", "O", "O", "O", "Zr", "Sn", "Sn", "Sn", "Sr", "Sr", "Sr", "Sr"], "cell": [[5.649, 0.0, 0.0], [0.0, 5.649, 0.0], [-0.001938, 0.021092, 8.235007]], "positions": [[1.178679, 1.689383, 7.987184], [3.977189, 1.178265, 0.2468], [1.669872, 4.491827, 7.988207], [4.468383, 3.980709, 0.247823], [0.320772, 0.063471, 2.078093], [2.476586, 2.9, 2.068964], [1.190324, 1.644236, 4.385805], [4.012572, 1.202626, 3.843921], [1.63449, 4.467466, 4.391086], [4.456737, 4.025856, 3.849202], [5.326289, -0.042379, 6.156914], [3.170476, 2.770093, 6.166043], [0.0, 0.0, -0.0], [2.8245, 2.8245, -0.0], [-0.000969, 0.010546, 4.117503], [2.823531, 2.835046, 4.117503], [2.844544, -0.146733, 2.074779], [-0.031278, 2.68554, 2.077937], [2.802518, 0.167825, 6.160228], [0.02934, 2.984552, 6.15707]]}}, {"material": "BaTiO₃", "is_an_ordered_model_of_an_alloy": false, "strains_along_the_cell_vectors_in_the_plane_percent": [0.0, 0.0], "principal_strains_in_the_plane_percent": [0.0, 0.0], "strain_along_the_growth_percent": -0.01, "mean_bonds_A": {"Ti–O": 1.997}, "mean_B_O_B_angles_degrees": {"in the plane": 180.0, "across the plane": 180.0}, "electronic_permittivity_r2scan": 6.04, "share_of_exact_exchange": 0.165, "orbitals_of_the_edges_r2scan": {"valence": {"O 2p": 1.0}, "conduction": {"Ti 3d": 1.0}}, "gap_eV": {"r²SCAN": 2.173, "HSE06": 3.222, "dielectric-dependent hybrid": 3.203, "that hybrid with spin–orbit coupling": 3.187}, "structure_before_relaxing_A": {"symbols": ["O", "O", "O", "O", "O", "O", "O", "O", "O", "O", "O", "O", "Ti", "Ti", "Ti", "Ti", "Ba", "Ba", "Ba", "Ba"], "cell": [[5.649, 0.0, 0.0], [0.0, 5.649, 0.0], [0.0, 0.0, 7.988]], "positions": [[1.271025, 1.553475, -0.199722], [4.095525, 1.271025, 0.199722], [1.553475, 4.377975, -0.199722], [4.377975, 4.095525, 0.199722], [0.282418, 0.0, 1.997], [2.542082, 2.8245, 1.997], [1.271025, 1.553475, 4.193722], [4.095525, 1.271025, 3.794278], [1.553475, 4.377975, 4.193722], [4.377975, 4.095525, 3.794278], [-0.282418, 0.0, 5.991], [3.106918, 2.8245, 5.991], [0.0, 0.0, 0.0], [2.8245, 2.8245, 0.0], [0.0, 0.0, 3.994], [2.8245, 2.8245, 3.994], [2.8245, 0.0, 1.997], [0.0, 2.8245, 1.997], [2.8245, 0.0, 5.991], [0.0, 2.8245, 5.991]]}, "structure_after_relaxing_A": {"symbols": ["O", "O", "O", "O", "O", "O", "O", "O", "O", "O", "O", "O", "Ti", "Ti", "Ti", "Ti", "Ba", "Ba", "Ba", "Ba"], "cell": [[5.649, 0.0, 0.0], [0.0, 5.649, 0.0], [0.0, 0.0, 7.987592]], "positions": [[1.412402, 1.412211, 7.987475], [4.236902, 1.412289, 0.000116], [1.412098, 4.236711, 7.987475], [4.236598, 4.236789, 0.000116], [0.000198, -4.3e-05, 1.996898], [2.824302, 2.824457, 1.996898], [1.412402, 1.412211, 3.993912], [4.236902, 1.412289, 3.99368], [1.412098, 4.236711, 3.993912], [4.236598, 4.236789, 3.99368], [5.648802, 4.3e-05, 5.990694], [2.824698, 2.824543, 5.990694], [0.0, 0.0, -0.0], [2.8245, 2.8245, -0.0], [-0.0, 0.0, 3.993796], [2.8245, 2.8245, 3.993796], [2.824537, -9e-06, 1.996898], [-3.7e-05, 2.824491, 1.996898], [2.824463, 9e-06, 5.990694], [3.7e-05, 2.824509, 5.990694]]}}], "superlattice": {"thicknesses_A": {"BaTiO₃": 22.0, "SrZr₀.₂₅Sn₀.₇₅O₃": 26.8}, "atoms_held": [1, 3, 6, 8, 11, 14, 17, 20, 23, 26, 29, 31, 34, 36, 39, 42, 45, 48, 51, 53, 56, 59, 63, 66, 70, 73, 76, 79, 82, 85, 89, 92, 95, 98, 102, 105, 108, 111, 115, 118], "structure_before_relaxing_A": {"symbols": ["O", "O", "O", "O", "O", "O", "O", "O", "O", "O", "O", "O", "O", "O", "O", "O", "O", "O", "O", "O", "O", "O", "O", "O", "O", "O", "O", "O", "O", "O", "O", "O", "O", "Ti", "Ti", "Ti", "Ti", "Ti", "Ti", "Ti", "Ti", "Ti", "Ti", "Ti", "Ba", "Ba", "Ba", "Ba", "Ba", "Ba", "Ba", "Ba", "Ba", "Ba", "Ba", "O", "O", "O", "O", "O", "O", "O", "O", "O", "O", "O", "O", "O", "O", "O", "O", "O", "O", "O", "O", "O", "O", "O", "O", "O", "O", "O", "O", "O", "O", "O", "O", "O", "O", "O", "O", "O", "O", "O", "Zr", "Zr", "Zr", "Sn", "Sn", "Sn", "Sn", "Sn", "Sn", "Sn", "Sn", "Sn", "Sn", "Sr", "Sr", "Sr", "Sr", "Sr", "Sr", "Sr", "Sr", "Sr", "Sr", "Sr", "Sr", "Sr"], "cell": [[5.649, 0.0, 0.0], [0.0, 5.649, 0.0], [-0.006298, 0.068549, 48.729651]], "positions": [[1.406104, 1.48076, 48.729534], [1.412402, 1.412211, 7.987475], [1.412402, 1.412211, 15.975067], [4.236902, 1.412289, 7.987708], [4.236902, 1.412289, 15.9753], [1.4058, 4.30526, 48.729534], [1.412098, 4.236711, 7.987475], [1.412098, 4.236711, 15.975067], [4.236598, 4.236789, 7.987708], [4.236598, 4.236789, 15.9753], [0.000198, 5.648957, 1.996898], [0.000198, 5.648957, 9.98449], [0.000198, 5.648957, 17.972082], [2.824302, 2.824457, 1.996898], [2.824302, 2.824457, 9.98449], [2.824302, 2.824457, 17.972082], [1.412402, 1.412211, 3.993912], [1.412402, 1.412211, 11.981504], [1.412402, 1.412211, 19.969096], [4.236902, 1.412289, 3.99368], [4.236902, 1.412289, 11.981272], [4.236902, 1.412289, 19.968864], [1.412098, 4.236711, 3.993912], [1.412098, 4.236711, 11.981504], [1.412098, 4.236711, 19.969096], [4.236598, 4.236789, 3.99368], [4.236598, 4.236789, 11.981272], [4.236598, 4.236789, 19.968864], [-0.000198, 5.649043, 5.990694], [-0.000198, 5.649043, 13.978286], [2.824698, 2.824543, 5.990694], [2.824698, 2.824543, 13.978286], [2.824698, 2.824543, 21.965878], [-0.0, -0.0, 0.0], [-0.0, 5.649, 7.987592], [-0.0, 5.649, 15.975184], [2.8245, 2.8245, 7.987592], [2.8245, 2.8245, 15.975184], [-0.0, 5.649, 3.993796], [-0.0, 5.649, 11.981388], [-0.0, 5.649, 19.96898], [2.8245, 2.8245, 3.993796], [2.8245, 2.8245, 11.981388], [2.8245, 2.8245, 19.96898], [2.824537, 5.648991, 1.996898], [2.824537, 5.648991, 9.98449], [2.824537, 5.648991, 17.972082], [-3.7e-05, 2.824491, 1.996898], [-3.7e-05, 2.824491, 9.98449], [-3.7e-05, 2.824491, 17.972082], [2.824463, 5.649009, 5.990694], [2.824463, 5.649009, 13.978286], [3.7e-05, 2.824509, 5.990694], [3.7e-05, 2.824509, 13.978286], [3.7e-05, 2.824509, 21.965878], [1.180133, 1.673564, 23.776807], [1.178195, 1.694656, 32.011814], [1.176257, 1.715748, 40.246821], [3.976705, 1.183538, 24.27143], [3.974767, 1.20463, 32.506437], [3.972829, 1.225722, 40.741444], [3.977189, 1.178265, 0.2468], [1.671326, 4.476008, 23.77783], [1.669388, 4.4971, 32.012837], [1.66745, 4.518192, 40.247844], [4.467899, 3.985982, 24.272453], [4.465961, 4.007074, 32.50746], [4.464023, 4.028166, 40.742467], [4.468383, 3.980709, 0.247823], [0.320288, 0.068744, 26.102723], [0.31835, 0.089836, 34.33773], [0.316412, 0.110928, 42.572737], [2.476102, 2.905273, 26.093594], [2.474164, 2.926365, 34.328601], [2.472226, 2.947457, 42.563608], [1.18984, 1.649509, 28.410435], [1.187902, 1.670601, 36.645442], [1.185964, 1.691693, 44.880449], [4.012088, 1.207899, 27.868551], [4.01015, 1.228991, 36.103558], [4.008212, 1.250083, 44.338565], [1.634006, 4.472739, 28.415716], [1.632068, 4.493831, 36.650723], [1.63013, 4.514923, 44.88573], [4.456253, 4.031129, 27.873832], [4.454315, 4.052221, 36.108839], [4.452377, 4.073313, 44.343846], [5.327743, 5.590802, 21.946537], [5.325805, 5.611894, 30.181544], [5.323867, 5.632986, 38.416551], [5.321929, 5.654078, 46.651558], [3.169992, 2.775366, 30.190673], [3.168054, 2.796458, 38.42568], [3.166116, 2.81755, 46.660687], [-0.000484, 5.654273, 24.02463], [-0.002422, 5.675365, 32.259637], [-0.00436, 5.696457, 40.494644], [2.824016, 2.829773, 24.02463], [2.822078, 2.850865, 32.259637], [2.82014, 2.871957, 40.494644], [2.8245, 2.8245, 0.0], [-0.001453, 5.664819, 28.142133], [-0.003391, 5.685911, 36.37714], [-0.005329, 5.707003, 44.612147], [2.823047, 2.840319, 28.142133], [2.821109, 2.861411, 36.37714], [2.819171, 2.882503, 44.612147], [2.84406, 5.50754, 26.099409], [2.842122, 5.528632, 34.334416], [2.840184, 5.549724, 42.569423], [5.617238, 2.690813, 26.102567], [5.6153, 2.711905, 34.337574], [5.613362, 2.732997, 42.572581], [2.803972, 0.152006, 21.949851], [2.802034, 0.173098, 30.184858], [2.800096, 0.19419, 38.419865], [2.798158, 0.215282, 46.654872], [0.028856, 2.989825, 30.1817], [0.026918, 3.010917, 38.416707], [0.02498, 3.032009, 46.651714]]}, "structure_after_relaxing_A": {"symbols": ["O", "O", "O", "O", "O", "O", "O", "O", "O", "O", "O", "O", "O", "O", "O", "O", "O", "O", "O", "O", "O", "O", "O", "O", "O", "O", "O", "O", "O", "O", "O", "O", "O", "Ti", "Ti", "Ti", "Ti", "Ti", "Ti", "Ti", "Ti", "Ti", "Ti", "Ti", "Ba", "Ba", "Ba", "Ba", "Ba", "Ba", "Ba", "Ba", "Ba", "Ba", "Ba", "O", "O", "O", "O", "O", "O", "O", "O", "O", "O", "O", "O", "O", "O", "O", "O", "O", "O", "O", "O", "O", "O", "O", "O", "O", "O", "O", "O", "O", "O", "O", "O", "O", "O", "O", "O", "O", "O", "O", "Zr", "Zr", "Zr", "Sn", "Sn", "Sn", "Sn", "Sn", "Sn", "Sn", "Sn", "Sn", "Sn", "Sr", "Sr", "Sr", "Sr", "Sr", "Sr", "Sr", "Sr", "Sr", "Sr", "Sr", "Sr", "Sr"], "cell": [[5.649, 0.0, 0.0], [0.0, 5.649, 0.0], [-0.006298, 0.068549, 48.729651]], "positions": [[1.387088, 1.433281, 48.544378], [1.412402, 1.412211, 7.987475], [1.464526, 1.431622, 15.974042], [4.236902, 1.412289, 7.987708], [4.292169, 1.393241, 15.983003], [1.364356, 4.330447, 48.540313], [1.412098, 4.236711, 7.987475], [1.466029, 4.218946, 15.970946], [4.236598, 4.236789, 7.987708], [4.292798, 4.254361, 15.980791], [0.044728, 5.634627, 1.993941], [0.000198, 5.648957, 9.98449], [0.016131, 5.644905, 17.97092], [2.779377, 2.804849, 2.011665], [2.824302, 2.824457, 9.98449], [2.809209, 2.830177, 17.96941], [1.39379, 1.364103, 4.001281], [1.412402, 1.412211, 11.981504], [1.381515, 1.374439, 20.007682], [4.25683, 1.359704, 3.972628], [4.236902, 1.412289, 11.981272], [4.193589, 1.435491, 19.934478], [1.431995, 4.186513, 4.003431], [1.412098, 4.236711, 11.981504], [1.371531, 4.265549, 20.02005], [4.213597, 4.182032, 3.975385], [4.236598, 4.236789, 11.981272], [4.163788, 4.243678, 19.96027], [-0.004847, 5.636791, 6.004382], [-0.000198, 5.649043, 13.978286], [2.829401, 2.811848, 5.986922], [2.824698, 2.824543, 13.978286], [2.88556, 2.773054, 21.926176], [-0.028698, 0.012364, -0.108648], [0.0, 5.649, 7.987592], [-0.095949, 5.651502, 15.974566], [2.8245, 2.8245, 7.987592], [2.724833, 2.828157, 15.978894], [0.006893, 5.754244, 3.957552], [0.0, 5.649, 11.981388], [0.091672, 5.661327, 19.969767], [2.819073, 2.928357, 4.01044], [2.8245, 2.8245, 11.981388], [2.930447, 2.834125, 19.978435], [2.823503, 5.667936, 1.989997], [2.824537, 5.648991, 9.98449], [2.823934, 5.653219, 17.96511], [-0.002549, 2.851564, 1.990785], [-3.7e-05, 2.824491, 9.98449], [0.001358, 2.829702, 17.968041], [2.826689, 5.667814, 6.000018], [2.824463, 5.649009, 13.978286], [-0.001662, 2.841413, 5.999914], [3.7e-05, 2.824509, 13.978286], [0.024544, 2.846717, 21.919363], [1.171383, 1.670092, 23.987933], [1.178195, 1.694656, 32.011814], [1.172697, 1.718664, 40.260129], [3.976302, 1.169728, 24.160985], [3.974767, 1.20463, 32.506437], [3.965241, 1.217149, 40.733589], [4.29831, 1.396667, -0.007208], [1.71511, 4.505845, 23.835185], [1.669388, 4.4971, 32.012837], [1.671932, 4.521082, 40.259956], [4.469056, 3.975527, 24.222095], [4.465961, 4.007074, 32.50746], [4.472239, 4.018574, 40.73406], [4.257499, 4.291774, -0.012053], [0.264403, 0.018645, 26.118321], [0.31835, 0.089836, 34.33773], [0.280366, 0.09926, 42.577176], [2.537073, 2.918028, 26.112584], [2.474164, 2.926365, 34.328601], [2.506966, 2.938239, 42.562356], [1.182471, 1.656651, 28.382845], [1.187902, 1.670601, 36.645442], [1.131287, 1.733312, 44.825738], [4.003276, 1.195856, 27.884332], [4.01015, 1.228991, 36.103558], [3.975037, 1.205086, 44.417884], [1.642627, 4.479412, 28.413553], [1.632068, 4.493831, 36.650723], [1.67327, 4.553435, 44.835307], [4.475289, 4.011861, 27.930091], [4.454315, 4.052221, 36.108839], [4.482424, 4.035749, 44.429872], [5.503635, 5.658602, 21.913559], [5.333661, 5.622038, 30.189609], [5.323867, 5.632986, 38.416551], [5.446178, 5.691097, 46.690245], [3.162648, 2.766118, 30.198851], [3.168054, 2.796458, 38.42568], [3.054861, 2.841429, 46.643043], [0.02374, 5.635279, 24.040951], [-0.002422, 5.675365, 32.259637], [-0.008771, 5.695552, 40.495465], [2.815456, 2.820572, 24.043601], [2.822078, 2.850865, 32.259637], [2.823833, 2.871086, 40.490108], [2.826316, 2.831132, -0.057974], [-0.006107, 5.660758, 28.155504], [-0.003391, 5.685911, 36.37714], [0.005838, 5.696547, 44.623831], [2.830826, 2.842825, 28.155843], [2.821109, 2.861411, 36.37714], [2.803294, 2.868839, 44.60572], [2.833425, 5.53494, 26.083236], [2.842122, 5.528632, 34.334416], [2.83372, 5.554827, 42.579718], [5.632655, 2.703051, 26.126294], [5.6153, 2.711905, 34.337574], [5.617609, 2.738838, 42.586167], [2.870058, 0.036621, 21.858309], [2.805062, 0.170636, 30.187784], [2.800096, 0.19419, 38.419865], [2.824149, 0.115275, 46.71343], [0.029279, 2.98572, 30.182885], [0.026918, 3.010917, 38.416707], [-0.012443, 2.944563, 46.714258]]}}, "run_times": ["r²SCAN relaxation of a strained layer in the DFT code, 4 runs (20 atoms): 22 to 45 s each on 16 vCPUs (AMD EPYC).", "r²SCAN bands and permittivity of a strained layer in the DFT code, 2 runs (20 atoms): 85 to 106 s each on 16 vCPUs (AMD EPYC, Intel Xeon).", "r²SCAN, HSE06, dielectric-dependent hybrid and spin–orbit levels of a strained layer in the DFT code, 2 runs (20 atoms): 122 to 143 s each on 16 vCPUs (AMD EPYC).", "r²SCAN relaxation of the superlattice (120 atoms): 204 s on 16 vCPUs (AMD EPYC)."]}